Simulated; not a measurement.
{"formula": "HfAs2O7", "space_group": "P2_1/c", "property": "point defect", "of": {"defect": "interstitial H"}, "method": {"name": "DD-RSH-CAM supercell at one k-point, with the atoms held where r²SCAN left them after a search in PBEsol, and corrected for its size", "program": "VASP 6.6.1, with our DFT code for the band gap and the permittivities, and pydefect 0.10.1 for the correction"}, "notes": ["Charges from +1 to −1 were calculated, in a supercell of 80 atoms whose images lie 10.2 Å apart. There, at one mean-value k-point, away from Γ, VASP relaxed eleven defect structures with PBEsol, and then, with r²SCAN, the best at each charge that the defect held. A relaxation stops, often at its first step in the second functional, once it is predicted to gain under 4 meV more in the first or 8 meV in the second, and that gain is counted. One that runs out of steps may have up to 50 meV left. The size correction (after Kumagai and Oba) uses a static permittivity of 8.0 to 8.5 by axis.", "VASP then ran DD-RSH-CAM on four of the defect's structures and on the perfect cell, with the atoms held. Those are the states that were stable in r²SCAN or might become so, and the hybrid hasn't tested any other charge. The valence-band top is the perfect cell's highest level, moved by r²SCAN's step from its k-point to the true top, and the gap of 8.9 eV is DD-RSH-CAM's by our DFT code. These values leave out spin–orbit coupling, which hardly changes the ground state's gap. DD-RSH-CAM's share of exact exchange falls from 100% at short range to 34% at long range, which is the inverse of the crystal's electronic permittivity, and is half way between at 0.4 Å. Where a band edge is made of d levels whose shell isn't full, DD-RSH-CAM's gap can be far too wide: by 1 to 3 eV in the monoxides from MnO to NiO (Liu et al., 2020, J. Phys.: Condens. Matter 32, 015502). In our tests it is 0.7 eV too wide in TiO₂, whose shell is empty, and in LiCoO₂, whose cobalt has no moment, it is 6.5 eV where HSE06 gives 4.2.", "Only its likeliest places were calculated, so a lower one may have been missed. Only the nearest neighbours are listed, so longer bonds may be left out.", "The remaining notes are on the crystal's structure and ground state.", "The gap in r²SCAN is typically 20 to 30% too narrow, by our tests."], "caution": "Some of these results are doubtful; see the notes after them.", "values": {"host_band_gap_eV": 8.87, "stable_charges": [1, -1], "transition_levels": [{"charges": "+1/-1", "above_valence_band_eV": 5.98, "below_conduction_band_eV": 2.89}]}, "structure": {"cell": {"a": 5.423, "b": 13.27, "c": 10.186, "beta": 121.48}, "sites": [["Hf", "4e", 0.1314, 0.1531, 0.345], ["As", "4e", 0.2828, 0.6865, 0.5653], ["As", "4e", 0.3901, 0.0204, 0.69], ["O", "4e", 0.0191, 0.6768, 0.3828], ["O", "4e", 0.1395, 0.5282, 0.2186], ["O", "4e", 0.1822, 0.7457, 0.1666], ["O", "4e", 0.2676, 0.1197, 0.5729], ["O", "4e", 0.3294, 0.5623, 0.6314], ["O", "4e", 0.4036, 0.2233, 0.9112], ["O", "4e", 0.4621, 0.0665, 0.3649]], "relaxed_in": "r²SCAN", "starting_structure": "a guess, made by putting other elements into another crystal's structure, and relaxing or resizing it with learned potentials"}, "ground_state": {"method": "r²SCAN", "program": "our DFT code", "energy_above_hull_meV_per_atom": 0, "magnetic_order": "none"}, "notes_on_the_results": {"notes": ["As the Fermi level rises through the gap, the defect's charge goes from +1 to −1. (+1/−1) lies 5.98 eV above the valence-band top and 2.89 eV below the conduction-band bottom. It takes more than one electron at once (negative U), and there the charge 0 lies 0.98 eV higher.", "Counting from the valence-band top, the study from r²SCAN's energies, in HSE06's gap of 6.2 eV, has (+1/−1) at 3.94 eV. That puts (+1/−1) 2.31 eV below HSE06's conduction-band bottom.", "At a charge of +1, it has 1 O at 1.03 Å. At a charge of −1, it has 1 O at 0.98 Å, and one O atom has moved 1.1 Å towards it.", "At a charge of −1, DD-RSH-CAM leaves a force of 1.8 eV/Å, net of any in the perfect cell, on an atom, so that state might gain up to some tenths of an eV by relaxing.", "In r²SCAN the lowest state at a charge of −1 came from the proton's own structure, and lies 0.56 eV below the best from the other starting structures. From +1 to that state the H stays bonded to O, and one As–O bond lengthens from 1.77 to 2.63 Å."], "on_the_method": {"known_error": "This sort of defect wasn't checked systematically, but donors' levels deeper than 0.1 eV were 0.4 eV from measured ones on average, and anion vacancies' 0.2 eV."}}, "run_times": {"this_property": ["Our DFT code, r²SCAN DFPT permittivity and Born charges with their ground state (40 atoms, 24 k-points, further k-points of its own for the field's response): 27 s on 16 vCPUs (AMD EPYC).", "Our DFT code, RPA@r²SCAN dielectric matrix at one q-point with its ground state (40 atoms, 2 k-points, 2,608 empty bands, 100 eV screening cutoff): 93 s on 16 vCPUs (AMD EPYC).", "Our DFT code, DD-RSH-CAM single point (40 atoms, 12 k-points): 3.4 min on 32 vCPUs (Intel Xeon).", "Our DFT code, r²SCAN single point (40 atoms, 24 k-points): 13 s on 16 vCPUs (AMD EPYC).", "Our DFT code, HSE06 single point (40 atoms, 12 k-points): 2.5 min on 32 vCPUs (AMD EPYC).", "Our DFT code, r²SCAN single point with band energies (40 atoms, 40 k-points, bands at 4 k-points): 18 s on 16 vCPUs (AMD EPYC).", "Our DFT code, r²SCAN DFPT Γ-point phonons, permittivity and Born charges with their ground state (40 atoms, 24 k-points, further k-points of its own for the field's response): 3.9 min on 16 vCPUs (AMD EPYC).", "pydefect, finite-size charge corrections, 15 runs: 2 to 4 s each on 4 vCPUs, summing to 36 s.", "Its runs, timed or not, include those on the perfect crystal, and the semilocal search for the defect's structures."]}}